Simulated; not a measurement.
{"formula": "TeSeO4", "space_group": "Cc", "property": "surface energy and band edges", "of": {"face": "(1 1 0)", "terminations": ["O, with Se at 1.20 Å beneath it as cut", "O, with Se at 1.18 Å beneath it as cut"]}, "method": {"name": "r²SCAN on a slab", "program": "dft"}, "notes": ["The cut isn't flat, but goes round some atoms.", "The cut breaks 6.3 Te–O (2.10 to 2.12 Å) bonds per nm², for the two new faces together.", "The slab's two sides differ, so its energy and stress are their means, and any pair of numbers is in the order of the terminations.", "The slab is bare and stoichiometric. A learned potential (PET-OMat) chose its cut.", "The values leave out spin–orbit coupling.", "The remaining notes are on the crystal's structure and ground state.", "The gap in r²SCAN is typically 20 to 30% too narrow, by our tests.", "With spin–orbit coupling a gap in r²SCAN is usually too narrow, so it needn't be nearer the real one than the gap without."], "caution": "Some of these results are doubtful; see the notes after them.", "structure": {"cell": {"a": 8.078, "b": 12.558, "c": 4.461, "beta": 123.4}, "sites": [["Te", "4a", 0, 0.1107, 0], ["Se", "4a", 0.0015, 0.3777, 0.2584], ["O", "4a", 0.1882, 0.3902, 0.1808], ["O", "4a", 0.3147, 0.1068, 0.3124], ["O", "4a", 0.4979, 0.4528, 0.885], ["O", "4a", 0.4988, 0.2544, 0.8238]], "relaxed_in": "r²SCAN", "starting_structure": "a measured one from the Crystallography Open Database", "slab": {"atoms": 36, "thickness_A": 17.8, "surface_cell": {"a": 4.46, "b": 7.47, "gamma": 72.7}}}, "values": {"mean_surface_energy_J_per_m2": null, "ionisation_energy_eV": null, "electron_affinity_eV": null}, "ground_state": {"method": "r²SCAN", "program": "dft", "energy_above_hull_meV_per_atom": 0, "magnetic_order": "none"}, "notes_on_the_results": {"notes": ["As cut, the slab has an electric field inside, from a polar cut or from charge that passes between its sides, and it wasn't relaxed. Another termination of this face needn't have one. Such a field tilts a slab's levels, and makes its energy depend on its thickness. So its figures are unreliable, and none is given as a value.", "The remaining notes are on the crystal's structure and ground state.", "The crystal's structure is within 0.1 Å of space group Ima2.", "The crystal's relaxation began in space group P1 with 12 atoms in the primitive cell, and ended within 0.03 Å of the higher symmetry of space group Cc."], "on_the_method": {"known_error": "None applies, since it gives no value."}}, "run_times": {"this_property": ["The learned potential PET-OMat, first guess at the structure, which DFT may not use (12 atoms): 6 s on 4 vCPUs (AMD EPYC).", "The learned potential PET-OMat, screening and relaxations of candidate slabs, 5 runs (at most 128 atoms): from 98 s (1 face) to 8.8 min (13 faces) on 16 vCPUs (Intel Xeon), summing to 18 min.", "r²SCAN relaxation in a fixed cell, 6 runs (cell with vacuum): from 61 s (24 atoms, 12 k-points, 7 steps) to 21 min (96 atoms, 4 k-points, 10 steps) on 16 vCPUs, summing to 50 min.", "r²SCAN single point, 7 runs: from 6 s (12 atoms, 60 k-points) to 24 s (48 atoms, 3 k-points, cell with vacuum) on 4 vCPUs (AMD EPYC), summing to 86 s.", "r²SCAN single point, 11 runs: from 13 s (24 atoms, 36 k-points) to 14 min (120 atoms, 6 k-points, cell with vacuum) on 16 vCPUs, summing to 32 min.", "r²SCAN single point (120 atoms, 40 k-points, cell with vacuum): 16 min on 32 vCPUs (AMD EPYC).", "r²SCAN single point with band energies, 3 runs (cell with vacuum): from 55 s (36 atoms, 15 k-points, bands at 35 k-points) to 22 min (96 atoms, 10 k-points, bands at 16 k-points) on 16 vCPUs (AMD EPYC), summing to 35 min.", "r²SCAN single point with band energies (12 atoms, 45 k-points, bands at 1 k-point): 7 s on 4 vCPUs (AMD EPYC).", "HSE06 single point with band energies (12 atoms, 45 k-points, bands at 6 k-points): 1.9 min on 16 vCPUs (Intel Xeon).", "HSE06 single point, 3 runs (cell with vacuum): from 2.4 min (24 atoms, 6 k-points) to 15 min (60 atoms, 3 k-points) on 16 vCPUs, summing to 27 min.", "Together these used 52 vCPU-hours.", "These runs were for 5 cuts of its faces together."]}}